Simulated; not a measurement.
{"subject": "Diffusion of Ca along the coincidence interface of Mo(110) with Ti-terminated TiN(111)", "series": ["Solutes and the host's own atoms diffusing along the coincidence interface of Mo(110) with Ti-terminated TiN(111), in which the moving element changes", "Diffusion of Ca along interfaces of Mo (bcc), in which the liner or cap changes"], "method": "Plane-wave PAW r²SCAN, at a cutoff of 510 eV, with no spin–orbit coupling, zero-point energy, tunnelling or entropy. The periodic cell has 175 sites and one defect, 7.7 Å from its images. Its size is fixed, as are the atoms at its second interface, 13.5 Å away through the Mo and 9.6 Å on the other side. The perfect crystal's cell has 128 sites, and meshes that are about as dense. A learned potential proposed the defect's forms and the hops between them, some of several atoms at once, from 4.5 Å into the Mo, where heights are negative, to 1.0 Å beyond the interface. The guest wasn't tried on the sites of the TiN or inside that, where it may lie lower. An optimiser of ours then relaxed on r²SCAN's forces the forms that might be lowest, and the forms and saddles of the lowest routes, aiming at 0.03 eV/Å, on 4 k-points and with a Gaussian smearing of 0.25 eV. Those runs had no spin. It passed by those of the host's hops that the potential, corrected by the case's DFT results, put about 0.3 eV or more under their route's top. Hops in which atoms pass from site to site in a ring round the cell were left out. Each relaxed hop was traced from end to end, in steps that move no atom by more than about 1 Å, so a short one may have no points but its ends and its top. No frequencies were calculated. Each energy is a single point on 24 k-points, with a search for lower electronic states, extrapolated from a smearing of 0.15 eV. There the program solves a few k-points and interpolates to the rest, and the search's trials take a coarser mesh. The other methods are such single points on r²SCAN's deciding structures, on 24 k-points, scaled to their own volume of Mo: PBEsol (480 eV, lengths × 0.9932) and RPBE (480 eV, lengths × 1.008). Lengths, charges and moments are r²SCAN's. A route is a chain of hops that carries Ca on without end, at least partly along the named direction, and its migration barrier is its highest point over that defect's lowest form. A guest and its vacancy or extra atom travel together, within about half the cell's width, so routes on which they part are left out. Each activation energy counts from the lowest state in its own cell, so where the interface binds the mover it can have a higher one than the crystal and still carry more. An activation energy adds the cost of forming that defect from the lowest state of Ca in the same cell, with the host's atoms taken from or given to the perfect crystal.", "known_errors": "In random cases without a gap, a second search, twice as hard and on another potential, changed the easiest direction's value by 0.03 eV on average (2% of the mean value), and by over 0.1 eV in 4 of 32, and the other direction's by 0.02 eV on average (1% of the mean value), and by over 0.1 eV in 3 of 32. In tests, mostly of metals' grain boundaries, a new search in a cell of about twice the area changed the easiest direction's value by 0.15 eV on average (8% of the mean value), and by over 0.1 eV in 7 of 12, and the other direction's by 0.13 eV on average (6% of the mean value), and by over 0.1 eV in 3 of 11. One ordered boundary or interface at 0 K isn't a real one, which is more disordered and has many routes.", "lab_check": "This sort missed its lab check, of activation energies along wires' interfaces. Differences between liners or caps were off by 0.39 eV, or 128% of their measured size. Real liners and caps are often amorphous, and ours are crystals.", "clean_interface": {"method": "r²SCAN", "surface_cells_of_wire_and_partner": [14, 13], "angle_between_their_shortest_lattice_vectors_deg": 0.8, "wire_strain_percent": 0, "partner_principal_strains_percent": [0.2, -2.7], "wire_thickness_A": 13.5, "partner_thickness_A": 9.7, "wire_atoms_in_a_full_layer": 14, "wire_atoms_added_at_the_interface": 0, "wires_outer_layers": [{"atoms": 14, "spacing_from_the_partners_first_layer_A": 2.35}], "pairs_across_the_interface": {"Mo-N": {"shortest_A": 3.59}, "Mo-Ti": {"shortest_A": 2.71, "within_3.77_A": {"pairs_per_nm2": 51.9, "mean_A": 3.07}}}, "work_of_separation_J_m2": 5.09, "work_of_parting_one_layer_within_the_wire_J_m2": 6.05, "found_by": "learned potentials' searches over translations and the number of the wire's atoms, with the lowest forms relaxed in r²SCAN. The orientation and termination were chosen, and the interface was kept sharp."}, "in_the_perfect_crystal": [{"defect": "Ca on a site", "searched": {"PET-MAD": {"starts": 5, "forms": 1}, "r²SCAN": {"forms": 1}}, "forms": [{"form": "A", "Ca": {"neighbours_A": {"Mo": [2.81, 2.81, 2.81, 2.81, 2.81, 2.81, 2.81, 2.81, 3.17, 3.17, 3.17, 3.17, 3.17, 3.17]}, "next_atom_beyond_those_A": 4.47, "Voronoi_volume_A3": 16.8, "from_the_nearest_Mo_site_A": 0.0, "Bader_charge_e": 1.05}, "over_the_lowest_form_eV": {"r²SCAN": 0.0}}], "lowest_form_over_the_lowest_state_of_Ca_here_eV": {"r²SCAN": 0.0, "PBEsol": 0.0, "RPBE": 0.0}}, {"defect": "Ca in place of Mo, with one Mo vacancy", "searched": {"PET-MAD": {"starts": 25, "forms": 6, "paths": 15}, "r²SCAN": {"forms": 2, "paths": 2}}, "forms": [{"form": "A", "Ca": {"neighbours_A": {"Mo": [2.76, 2.76, 2.76, 2.97, 2.97, 2.97, 2.99, 2.99, 3.0, 3.2, 3.42, 3.42, 3.42]}, "next_atom_beyond_those_A": 4.02, "Voronoi_volume_A3": 19.8, "from_the_nearest_Mo_site_A": 0.49, "Bader_charge_e": 1.12}, "emptiest_Mo_site_before_it_was_emptied": {"neighbours_A": {"Mo": [2.73, 2.73, 2.73, 2.73, 2.73, 2.73, 2.73, 2.73, 3.15, 3.15, 3.15, 3.15, 3.15, 3.15]}, "next_atom_beyond_those_A": 4.46, "Voronoi_volume_A3": 15.6}, "nearest_atom_to_that_site_now_A": 2.24, "Ca_to_that_A": 2.24, "over_the_lowest_form_eV": {"r²SCAN": 0.0}}, {"form": "B", "Ca": {"neighbours_A": {"Mo": [2.81, 2.81, 2.81, 2.81, 2.81, 2.81, 2.82, 2.82, 3.16, 3.16, 3.16, 3.16, 3.18, 3.18]}, "next_atom_beyond_those_A": 4.45, "Voronoi_volume_A3": 16.8, "from_the_nearest_Mo_site_A": 0.02, "Bader_charge_e": 1.05}, "emptiest_Mo_site_before_it_was_emptied": {"neighbours_A": {"Mo": [2.73, 2.73, 2.73, 2.73, 2.73, 2.73, 2.73, 2.73, 3.15, 3.15, 3.15, 3.15, 3.15, 3.15]}, "next_atom_beyond_those_A": 4.46, "Voronoi_volume_A3": 15.6}, "nearest_atom_to_that_site_now_A": 2.66, "Ca_to_that_A": 4.44, "over_the_lowest_form_eV": {"r²SCAN": 0.66}}], "lowest_form_over_the_lowest_state_of_Ca_here_eV": {"r²SCAN": 2.42, "PBEsol": 2.43, "RPBE": 2.16}, "main_hops": [{"hop": 1, "between_forms": ["A", "A"], "atoms_that_move_A": [["Ca", 1.75]], "Ca_at_the_top": {"neighbours_A": {"Mo": [2.78, 2.78, 2.78, 2.78, 2.78, 2.79]}, "next_atom_beyond_those_A": 3.4, "Voronoi_volume_A3": 20.9, "Bader_charge_e": 1.13}, "top_over_its_two_ends_eV": {"r²SCAN": [0.24, 0.24]}, "top_over_the_lowest_form_eV": {"r²SCAN": 0.24}}, {"hop": 2, "between_forms": ["A", "B"], "atoms_that_move_A": [["Mo", 2.62]], "Mo_at_the_top": {"neighbours_A": {"Mo": [2.61, 2.69, 2.69, 2.72, 2.72, 2.8, 3.13, 3.14], "Ca": [3.08]}, "next_atom_beyond_those_A": 3.62, "Voronoi_volume_A3": 19.2, "Bader_charge_e": 0.02}, "top_over_its_two_ends_eV": {"r²SCAN": [1.67, 1.01]}, "top_over_the_lowest_form_eV": {"r²SCAN": 1.67}}], "lowest_route_in_any_direction": {"hops_in_a_repeat": 7, "repeat_A": 2.74, "highest_hop": 2, "migration_barrier_eV": {"r²SCAN": 1.67, "PBEsol": 1.55, "RPBE": 1.52}}}, {"defect": "Ca as an interstitial, or on a site beside an interstitial Mo atom", "not_calculated": "The learned potential put this defect's forms, and any routes that it found, over 1 eV above another's."}], "at_the_interface": [{"defect": "Ca on a site", "searched": {"PET-MAD": {"starts": 44, "forms": 28}, "r²SCAN": {"forms": 9}}, "forms": [{"form": "A", "Ca": {"height_A": -1.12, "neighbours_A": {"Ti": [2.76, 2.98, 3.27], "Mo": [2.81, 2.84, 2.84, 2.86, 2.86, 2.88, 3.2, 3.21, 3.23, 3.25]}, "next_atom_beyond_those_A": 3.5, "Voronoi_volume_A3": 17.9, "from_the_nearest_Mo_site_A": 0.08, "Bader_charge_e": 1.04}, "over_the_lowest_form_eV": {"r²SCAN": 0.0}}, {"form": "B", "Ca": {"height_A": -1.12, "neighbours_A": {"Ti": [2.81, 2.91, 3.41, 3.48], "Mo": [2.85, 2.85, 2.85, 2.86, 2.87, 2.88, 3.19, 3.22, 3.22, 3.24], "N": [3.54]}, "next_atom_beyond_those_A": 4.14, "Voronoi_volume_A3": 18.1, "from_the_nearest_Mo_site_A": 0.06, "Bader_charge_e": 1.05}, "over_the_lowest_form_eV": {"r²SCAN": 0.03}}, {"form": "C", "Ca": {"height_A": -1.12, "neighbours_A": {"Ti": [2.84, 2.87, 3.32, 3.56], "Mo": [2.85, 2.86, 2.86, 2.87, 2.87, 2.87, 3.19, 3.22, 3.22, 3.22], "N": [3.6]}, "next_atom_beyond_those_A": 4.1, "Voronoi_volume_A3": 18.0, "from_the_nearest_Mo_site_A": 0.06, "Bader_charge_e": 1.05}, "over_the_lowest_form_eV": {"r²SCAN": 0.07}}], "lowest_form_over_the_lowest_state_of_Ca_here_eV": {"r²SCAN": 0.0, "PBEsol": 0.0, "RPBE": 0.0}}, {"defect": "Ca in place of Mo, with one Mo vacancy", "searched": {"PET-MAD": {"starts": 312, "forms": 307, "paths": 638}, "r²SCAN": {"forms": 24, "paths": 11, "further_tops_looked_at": 5}}, "forms": [{"form": "A", "Ca": {"height_A": -1.14, "neighbours_A": {"Ti": [2.74, 3.03, 3.43, 3.51], "Mo": [2.81, 2.81, 2.97, 2.98, 3.01, 3.06, 3.22, 3.45, 3.45], "N": [3.59]}, "next_atom_beyond_those_A": 3.97, "Voronoi_volume_A3": 20.8, "from_the_nearest_Mo_site_A": 0.44, "Bader_charge_e": 1.1}, "emptiest_Mo_site_before_it_was_emptied": {"height_A": -1.2, "neighbours_A": {"Mo": [2.66, 2.69, 2.71, 2.71, 2.73, 2.75, 3.13, 3.14, 3.15, 3.22], "Ti": [2.72, 3.0, 3.15]}, "next_atom_beyond_those_A": 3.6, "Voronoi_volume_A3": 16.1}, "nearest_atom_to_that_site_now_A": 2.3, "Ca_to_that_A": 2.3, "over_the_lowest_form_eV": {"r²SCAN": 0.0}}, {"form": "B", "Ca": {"height_A": -1.14, "neighbours_A": {"Ti": [2.78, 2.99, 3.32], "Mo": [2.8, 2.81, 2.97, 2.98, 3.0, 3.05, 3.24, 3.46, 3.46]}, "next_atom_beyond_those_A": 3.55, "Voronoi_volume_A3": 20.7, "from_the_nearest_Mo_site_A": 0.46, "Bader_charge_e": 1.1}, "emptiest_Mo_site_before_it_was_emptied": {"height_A": -1.18, "neighbours_A": {"Mo": [2.67, 2.71, 2.72, 2.72, 2.74, 2.76, 3.12, 3.13, 3.16, 3.19], "Ti": [2.71, 2.9, 3.24]}, "next_atom_beyond_those_A": 3.59, "Voronoi_volume_A3": 16.1}, "nearest_atom_to_that_site_now_A": 2.28, "Ca_to_that_A": 2.28, "over_the_lowest_form_eV": {"r²SCAN": 0.07}}, {"form": "C", "Ca": {"height_A": -1.14, "neighbours_A": {"Ti": [2.67, 3.15, 3.32], "Mo": [2.79, 2.81, 2.98, 2.98, 3.01, 3.07, 3.22]}, "next_atom_beyond_those_A": 3.45, "Voronoi_volume_A3": 20.8, "from_the_nearest_Mo_site_A": 0.48, "Bader_charge_e": 1.1}, "emptiest_Mo_site_before_it_was_emptied": {"height_A": -1.19, "neighbours_A": {"Mo": [2.68, 2.7, 2.72, 2.73, 2.74, 2.76, 3.12, 3.15, 3.2, 3.22], "Ti": [2.74, 2.94, 3.27]}, "next_atom_beyond_those_A": 3.61, "Voronoi_volume_A3": 16.4}, "nearest_atom_to_that_site_now_A": 2.29, "Ca_to_that_A": 2.29, "over_the_lowest_form_eV": {"r²SCAN": 0.08}}, {"form": "D", "Ca": {"height_A": -1.13, "neighbours_A": {"Mo": [2.8, 2.81, 2.95, 2.98, 3.05, 3.11, 3.15, 3.37, 3.38], "Ti": [2.87, 2.88, 3.33, 3.51], "N": [3.61]}, "next_atom_beyond_those_A": 4.03, "Voronoi_volume_A3": 19.8, "from_the_nearest_Mo_site_A": 0.25, "Bader_charge_e": 1.08}, "emptiest_Mo_site_before_it_was_emptied": {"height_A": -1.21, "neighbours_A": {"Mo": [2.68, 2.68, 2.69, 2.71, 2.74, 2.75, 3.12, 3.14, 3.19, 3.22], "Ti": [2.73, 3.05, 3.12]}, "next_atom_beyond_those_A": 3.61, "Voronoi_volume_A3": 16.2}, "nearest_atom_to_that_site_now_A": 1.77, "Ca_to_that_A": 3.34, "host_atoms_well_off_their_sites": 1, "over_the_lowest_form_eV": {"r²SCAN": 0.87}}, {"form": "E", "Ca": {"height_A": -1.11, "neighbours_A": {"Ti": [2.72, 3.12, 3.15], "Mo": [2.85, 2.85, 2.86, 2.88, 2.91, 3.09, 3.14, 3.26, 3.27]}, "next_atom_beyond_those_A": 3.51, "Voronoi_volume_A3": 19.3, "from_the_nearest_Mo_site_A": 0.19, "Bader_charge_e": 1.06}, "emptiest_Mo_site_before_it_was_emptied": {"height_A": -1.17, "neighbours_A": {"Mo": [2.7, 2.72, 2.73, 2.73, 2.76, 2.77, 3.13, 3.16, 3.19, 3.22], "Ti": [2.78, 2.85]}, "next_atom_beyond_those_A": 3.43, "Voronoi_volume_A3": 16.5}, "nearest_atom_to_that_site_now_A": 2.22, "Ca_to_that_A": 3.16, "over_the_lowest_form_eV": {"r²SCAN": 1.15}}], "lowest_form_over_the_lowest_state_of_Ca_here_eV": {"r²SCAN": 1.82, "PBEsol": 1.88, "RPBE": 1.62}, "main_hops": [{"hop": 1, "between_forms": ["one that isn't listed", "A"], "atoms_that_move_A": [["Mo", 2.89]], "Mo_at_the_top": {"height_A": -2.08, "neighbours_A": {"Mo": [2.58, 2.59, 2.61, 2.8, 2.92, 3.08, 3.21], "Ca": [2.72]}, "next_atom_beyond_those_A": 3.44, "Voronoi_volume_A3": 19.7, "Bader_charge_e": -0.19}, "top_over_the_lowest_form_eV": {"r²SCAN": 2.2}}, {"hop": 2, "between_forms": ["one that isn't listed", "one that isn't listed"], "atoms_that_move_A": [["Mo", 2.99]], "Mo_at_the_top": {"height_A": -2.43, "neighbours_A": {"Mo": [2.55, 2.62, 2.72, 2.73, 2.79], "Ca": [2.75]}, "next_atom_beyond_those_A": 3.23, "Voronoi_volume_A3": 19.7, "Bader_charge_e": -0.05}, "top_over_the_lowest_form_eV": {"r²SCAN": 2.23}}, {"hop": 3, "between_forms": ["one that isn't listed", "one that isn't listed"], "atoms_that_move_A": [["Ca", 3.19], ["Mo", 1.26]], "Ca_at_the_top": {"height_A": -1.21, "neighbours_A": {"Mo": [2.54, 2.61, 2.63], "Ti": [2.92, 2.95]}, "next_atom_beyond_those_A": 3.46, "Voronoi_volume_A3": 22.2, "Bader_charge_e": 1.06}, "top_over_the_lowest_form_eV": {"r²SCAN": 2.25}}, {"hop": 4, "between_forms": ["D", "E"], "atoms_that_move_A": [["Ca", 3.29], ["Mo", 1.42]], "Ca_at_the_top": {"height_A": -1.21, "neighbours_A": {"Mo": [2.53, 2.57, 2.64], "Ti": [2.84, 3.05]}, "next_atom_beyond_those_A": 3.45, "Voronoi_volume_A3": 22.1, "Bader_charge_e": 1.05}, "top_over_its_two_ends_eV": {"r²SCAN": [1.44, 1.15]}, "top_over_the_lowest_form_eV": {"r²SCAN": 2.31}}], "lowest_route_along_[-111]": {"highest_hop": 4, "migration_barrier_eV": {"r²SCAN": 2.31, "PBEsol": 2.28, "RPBE": 2.23}}, "lowest_route_along_[1-12]": {"highest_hop": 4, "migration_barrier_eV": {"r²SCAN": 2.31, "PBEsol": 2.28, "RPBE": 2.23}}}, {"defect": "Ca as an interstitial, or on a site beside an interstitial Mo atom", "not_calculated": "The learned potential put this defect's forms, and any routes that it found, over 1 eV above another's."}], "result": {"in the perfect crystal": {"carried_in_r²SCAN_by": "Ca in place of Mo, with one Mo vacancy", "activation_energy_eV": {"r²SCAN": 4.1, "PBEsol": 3.98, "RPBE": 3.67}}, "along [-111]": {"carried_in_r²SCAN_by": "Ca in place of Mo, with one Mo vacancy", "activation_energy_eV": {"r²SCAN": 4.13, "PBEsol": 4.16, "RPBE": 3.86}}, "along [1-12]": {"carried_in_r²SCAN_by": "Ca in place of Mo, with one Mo vacancy", "activation_energy_eV": {"r²SCAN": 4.13, "PBEsol": 4.16, "RPBE": 3.86}}, "segregation_energy_eV_negative_if_bound": {"r²SCAN": -0.12, "PBEsol": -0.09, "RPBE": -0.11}, "easiest_top_over_the_lowest_state_in_the_perfect_crystal_eV": {"r²SCAN": 4.01, "PBEsol": 4.07, "RPBE": 3.75}, "easiest_direction_less_the_perfect_crystal_eV": {"r²SCAN": 0.03, "PBEsol": 0.18, "RPBE": 0.18}, "agreement": "In PBEsol and RPBE the activation energy is higher along the interface. In r²SCAN the difference is within 0.05 eV of zero. They span 0.15 eV, or 83% of the largest.", "with_the_segregation_energy_counted": {"about": "That difference plus the segregation energy is the change in the activation energy of the flux of Ca, while it's dilute and in equilibrium with the perfect crystal. A strongly bound one soon fills its sites, and then gains less.", "easiest_direction_less_the_perfect_crystal_eV": {"r²SCAN": -0.09, "PBEsol": 0.09, "RPBE": 0.07}, "agreement": "The methods disagree on the sign. In r²SCAN that flux has a lower activation energy along the interface. In PBEsol and RPBE that flux has a higher activation energy along the interface. They span 0.18 eV, or 200% of the largest."}, "log10_rates": {"about": "The common logarithm of (kT/h) exp(−E/kT), per second, with that activation energy as E. The prefactor is assumed, and entropies and correlation are left out, so it may be off by a few powers of ten.", "at_100_C": {"easiest direction": {"r²SCAN": -42.9, "PBEsol": -43.3, "RPBE": -39.2, "spread": 4.1}, "perfect crystal": {"r²SCAN": -42.5, "PBEsol": -40.9, "RPBE": -36.7, "spread": 5.8}}, "at_400_C": {"easiest direction": {"r²SCAN": -17.8, "PBEsol": -18.0, "RPBE": -15.8, "spread": 2.2}, "perfect crystal": {"r²SCAN": -17.5, "PBEsol": -16.7, "RPBE": -14.3, "spread": 3.2}}}}, "structures": {"of": "Ca in place of Mo, with one Mo vacancy, at the interface, relaxed in r²SCAN", "cell_A": [[7.2762, 2.5725, 0.0], [-1.819, 12.8626, 0.0], [1.4082, 1.3979, 23.1221]], "interface_at_z_A": 11.56, "symbols": "N N N N N N N N N N N N N Ti Ti Ti Ti Ti Ti Ti Ti Ti Ti Ti Ti Ti Mo Mo Mo Mo Mo Mo Mo Mo Mo Mo Mo Mo Mo Mo Ti Ti Ti Ti Ti Ti Ti Ti Ti Ti Ti Ti Ti N N N N N N N N N N N N N Ti Ti Ti Ti Ti Ti Ti Ti Ti Ti Ti Ti Ti N N N N N N N N N N N N N Ti Ti Ti Ti Ti Ti Ti Ti Ti Ti Ti Ti Ti Mo Mo Mo Mo Mo Mo Mo Mo Mo Mo Mo Mo Mo Mo Mo Mo Mo Mo Mo Mo Mo Mo Mo Mo Mo Mo Mo Mo Mo Mo Mo Mo Mo Mo Mo Mo Mo Mo Mo Mo Mo Mo Mo Mo Mo Mo Mo Mo Mo Mo Mo Mo Mo Mo Mo Mo Mo Mo Mo Mo Mo Mo Mo Mo Mo Mo Mo Mo Ca", "lowest_form_A": [[0.02, 13.75, 18.85], [1.5, 11.16, 18.86], [6.19, 3.46, 18.85], [5.85, 13.73, 18.86], [7.36, 11.15, 18.87], [1.68, 6.02, 18.86], [2.94, 13.74, 18.85], [4.42, 11.15, 18.86], [5.99, 8.58, 18.86], [7.6, 6.03, 18.85], [3.03, 8.58, 18.87], [4.64, 6.02, 18.85], [3.26, 3.46, 18.85], [1.85, 2.61, 20.04], [1.47, 12.88, 20.05], [6.18, 5.19, 20.03], [5.85, 15.46, 20.05], [-0.0, 10.3, 20.05], [1.55, 7.74, 20.03], [4.77, 2.6, 20.05], [4.37, 12.88, 20.05], [5.86, 10.31, 20.04], [7.5, 7.76, 20.02], [2.92, 10.3, 20.05], [4.52, 7.74, 20.02], [3.21, 5.19, 20.02], [-0.44, 14.19, 22.39], [3.23, 3.9, 22.43], [2.43, 6.52, 22.39], [1.53, 9.12, 22.4], [0.56, 11.66, 22.37], [5.93, 3.9, 22.41], [5.13, 6.5, 22.4], [4.26, 9.12, 22.4], [3.32, 11.68, 22.38], [2.31, 14.2, 22.38], [7.82, 6.48, 22.42], [6.98, 9.1, 22.39], [6.07, 11.69, 22.39], [5.07, 14.22, 22.37], [4.39, 12.89, 12.73], [6.01, 10.3, 12.78], [1.47, 12.89, 12.75], [3.06, 10.32, 12.77], [4.68, 7.74, 12.74], [6.18, 5.17, 12.72], [0.03, 10.34, 12.88], [1.72, 7.71, 12.76], [3.27, 5.16, 12.73], [4.71, 2.6, 12.73], [0.35, 5.17, 12.73], [1.81, 2.59, 12.71], [5.76, 15.48, 12.72], [2.97, 12.03, 13.94], [4.55, 9.46, 13.93], [0.01, 12.05, 13.9], [1.58, 9.47, 13.91], [3.18, 6.9, 13.91], [4.7, 4.32, 13.93], [5.91, 12.03, 13.96], [0.23, 6.89, 13.92], [1.78, 4.32, 13.92], [3.27, 1.74, 13.93], [6.12, 6.9, 13.92], [7.62, 4.32, 13.92], [4.36, 14.6, 13.94], [2.92, 13.74, 15.14], [4.48, 11.18, 15.15], [-0.01, 13.73, 15.12], [1.52, 11.17, 15.14], [3.08, 8.62, 15.12], [4.64, 6.04, 15.13], [5.86, 13.76, 15.15], [0.16, 8.6, 15.15], [1.7, 6.04, 15.14], [3.22, 3.46, 15.13], [6.04, 8.61, 15.14], [7.57, 6.04, 15.13], [6.15, 3.46, 15.13], [1.48, 12.89, 16.4], [3.02, 10.31, 16.4], [5.83, 15.47, 16.4], [0.07, 10.31, 16.41], [1.64, 7.74, 16.39], [3.2, 5.17, 16.38], [4.41, 12.89, 16.4], [5.96, 10.31, 16.4], [7.53, 7.74, 16.39], [1.79, 2.6, 16.39], [4.58, 7.74, 16.39], [6.14, 5.17, 16.38], [4.72, 2.6, 16.39], [1.47, 14.6, 17.66], [2.97, 12.02, 17.65], [7.63, 4.32, 17.65], [0.05, 12.02, 17.66], [1.56, 9.44, 17.65], [3.12, 6.87, 17.64], [4.4, 14.6, 17.66], [5.91, 12.01, 17.65], [7.45, 9.44, 17.65], [1.75, 4.31, 17.65], [4.5, 9.43, 17.65], [6.08, 6.88, 17.65], [4.69, 4.31, 17.65], [4.59, 14.11, 1.47], [0.95, 1.24, 1.49], [0.06, 3.82, 1.52], [6.44, 8.96, 1.49], [5.52, 11.54, 1.46], [1.86, 14.1, 1.48], [2.77, 3.82, 1.52], [1.89, 6.39, 1.51], [0.98, 8.97, 1.47], [0.05, 11.54, 1.46], [5.5, 3.81, 1.5], [4.61, 6.39, 1.52], [3.71, 8.97, 1.48], [2.78, 11.54, 1.46], [3.68, 12.83, 3.69], [5.5, 15.4, 3.7], [6.42, 5.1, 3.72], [5.51, 7.67, 3.71], [4.6, 10.24, 3.69], [0.95, 12.82, 3.7], [1.87, 2.53, 3.73], [0.96, 5.1, 3.73], [0.05, 7.67, 3.7], [-0.86, 10.25, 3.69], [4.59, 2.53, 3.71], [3.69, 5.1, 3.72], [2.78, 7.67, 3.7], [1.87, 10.24, 3.69], [2.77, 11.53, 5.91], [4.58, 14.11, 5.92], [5.5, 3.8, 5.96], [4.6, 6.39, 5.95], [3.7, 8.95, 5.91], [0.03, 11.54, 5.91], [0.95, 1.24, 5.96], [0.05, 3.81, 5.96], [6.43, 8.96, 5.94], [5.5, 11.54, 5.91], [1.85, 14.1, 5.96], [2.77, 3.81, 5.97], [1.88, 6.38, 5.94], [0.96, 8.95, 5.89], [1.9, 10.28, 8.02], [3.69, 12.85, 8.13], [4.6, 2.53, 8.19], [3.68, 5.09, 8.18], [2.72, 7.67, 8.16], [-0.89, 10.25, 8.05], [5.54, 15.38, 8.19], [6.41, 5.09, 8.19], [5.48, 7.66, 8.17], [4.57, 10.23, 8.1], [0.97, 12.8, 8.18], [1.87, 2.51, 8.21], [0.94, 5.09, 8.19], [-0.0, 7.67, 8.11], [2.82, 11.62, 10.34], [1.94, 14.12, 10.4], [2.75, 3.81, 10.41], [1.8, 6.33, 10.37], [5.24, 11.51, 10.35], [4.72, 14.15, 10.36], [5.53, 3.8, 10.4], [4.53, 6.35, 10.39], [3.69, 8.93, 10.36], [1.02, 1.23, 10.39], [7.27, 6.34, 10.4], [6.34, 8.93, 10.39], [0.74, 9.37, 10.42]], "top_of_the_easiest_route_A": [[0.02, 13.75, 18.85], [1.5, 11.16, 18.86], [6.19, 3.46, 18.85], [5.85, 13.73, 18.86], [7.36, 11.15, 18.87], [1.68, 6.02, 18.86], [2.94, 13.74, 18.85], [4.42, 11.15, 18.86], [5.99, 8.58, 18.86], [7.6, 6.03, 18.85], [3.03, 8.58, 18.87], [4.64, 6.02, 18.85], [3.26, 3.46, 18.85], [1.85, 2.61, 20.04], [1.47, 12.88, 20.05], [6.18, 5.19, 20.03], [5.85, 15.46, 20.05], [-0.0, 10.3, 20.05], [1.55, 7.74, 20.03], [4.77, 2.6, 20.05], [4.37, 12.88, 20.05], [5.86, 10.31, 20.04], [7.5, 7.76, 20.02], [2.92, 10.3, 20.05], [4.52, 7.74, 20.02], [3.21, 5.19, 20.02], [-0.44, 14.19, 22.39], [3.23, 3.9, 22.43], [2.43, 6.52, 22.39], [1.53, 9.12, 22.4], [0.56, 11.66, 22.37], [5.93, 3.9, 22.41], [5.13, 6.5, 22.4], [4.26, 9.12, 22.4], [3.32, 11.68, 22.38], [2.31, 14.2, 22.38], [7.82, 6.48, 22.42], [6.98, 9.1, 22.39], [6.07, 11.69, 22.39], [5.07, 14.22, 22.37], [4.44, 12.89, 12.77], [5.98, 10.3, 12.79], [1.42, 12.88, 12.74], [3.12, 10.29, 12.87], [4.68, 7.73, 12.78], [6.18, 5.17, 12.72], [0.04, 10.32, 12.84], [1.7, 7.74, 12.72], [3.27, 5.17, 12.72], [4.69, 2.58, 12.71], [0.35, 5.18, 12.74], [1.8, 2.6, 12.73], [5.78, 15.47, 12.77], [2.96, 12.04, 13.9], [4.56, 9.45, 13.98], [0.02, 12.03, 13.96], [1.6, 9.47, 13.92], [3.16, 6.9, 13.91], [4.7, 4.32, 13.92], [5.91, 12.02, 13.98], [0.23, 6.9, 13.92], [1.78, 4.32, 13.91], [3.26, 1.73, 13.92], [6.13, 6.9, 13.93], [7.62, 4.32, 13.94], [4.36, 14.6, 13.94], [2.92, 13.73, 15.12], [4.47, 11.18, 15.16], [-0.01, 13.75, 15.14], [1.54, 11.17, 15.15], [3.08, 8.6, 15.14], [4.64, 6.03, 15.13], [5.86, 13.75, 15.16], [0.16, 8.61, 15.14], [1.71, 6.04, 15.13], [3.23, 3.46, 15.12], [6.04, 8.61, 15.15], [7.58, 6.04, 15.13], [6.15, 3.46, 15.13], [1.48, 12.89, 16.4], [3.02, 10.31, 16.41], [5.83, 15.46, 16.4], [0.08, 10.31, 16.41], [1.63, 7.73, 16.4], [3.2, 5.16, 16.38], [4.41, 12.89, 16.41], [5.97, 10.31, 16.41], [7.54, 7.74, 16.39], [1.8, 2.6, 16.39], [4.59, 7.74, 16.39], [6.14, 5.17, 16.38], [4.72, 2.6, 16.39], [1.47, 14.6, 17.66], [2.98, 12.02, 17.66], [7.63, 4.32, 17.66], [0.05, 12.02, 17.66], [1.56, 9.44, 17.66], [3.12, 6.87, 17.64], [4.4, 14.6, 17.66], [5.91, 12.01, 17.66], [7.45, 9.44, 17.65], [1.75, 4.31, 17.65], [4.5, 9.43, 17.65], [6.08, 6.88, 17.65], [4.69, 4.32, 17.65], [4.59, 14.11, 1.47], [0.94, 1.24, 1.49], [0.05, 3.82, 1.51], [6.44, 8.97, 1.49], [5.52, 11.55, 1.46], [1.86, 14.11, 1.47], [2.77, 3.82, 1.51], [1.89, 6.39, 1.5], [0.97, 8.97, 1.46], [0.04, 11.54, 1.46], [5.49, 3.82, 1.49], [4.61, 6.39, 1.51], [3.71, 8.97, 1.47], [2.78, 11.55, 1.46], [3.68, 12.83, 3.68], [5.49, 15.4, 3.69], [6.42, 5.11, 3.72], [5.51, 7.68, 3.7], [4.6, 10.25, 3.69], [0.95, 12.83, 3.69], [1.86, 2.53, 3.71], [0.95, 5.11, 3.71], [0.04, 7.68, 3.69], [-0.87, 10.26, 3.69], [4.59, 2.53, 3.71], [3.69, 5.11, 3.71], [2.78, 7.68, 3.7], [1.87, 10.25, 3.67], [2.77, 11.54, 5.88], [4.57, 14.1, 5.95], [5.49, 3.82, 5.94], [4.6, 6.4, 5.94], [3.72, 8.95, 5.89], [-0.01, 11.56, 5.89], [0.94, 1.24, 5.94], [0.05, 3.83, 5.94], [6.42, 8.98, 5.95], [5.5, 11.54, 5.93], [1.84, 14.11, 5.94], [2.76, 3.82, 5.94], [1.88, 6.4, 5.94], [0.95, 8.97, 5.88], [1.86, 10.26, 7.82], [3.66, 12.78, 8.17], [4.56, 2.53, 8.17], [3.68, 5.1, 8.16], [2.76, 7.69, 8.15], [-0.88, 10.25, 8.17], [5.46, 15.4, 8.15], [6.39, 5.11, 8.17], [5.52, 7.68, 8.13], [4.6, 10.25, 8.18], [0.95, 12.82, 8.15], [1.84, 2.54, 8.16], [0.96, 5.12, 8.17], [0.07, 7.73, 8.17], [1.84, 14.09, 10.34], [2.75, 3.81, 10.39], [1.86, 6.38, 10.35], [5.59, 11.58, 10.37], [4.49, 14.11, 10.36], [5.46, 3.83, 10.4], [4.59, 6.37, 10.38], [3.98, 8.81, 10.47], [-0.32, 11.74, 10.46], [0.92, 1.3, 10.4], [7.3, 6.38, 10.39], [6.48, 8.98, 10.39], [1.8, 10.29, 10.35]]}, "run_times": ["search for forms and paths on the learned potential PET-MAD, 18 runs (127 to 175 atoms): 2 to 5,602 s each on 8 vCPUs (AMD EPYC 9755).", "search for forms and paths on the learned potential PET-MAD, 2 runs (174 to 176 atoms): 4,741 to 11,420 s each on 16 vCPUs (AMD EPYC 9755).", "force constants on the learned potential PET-MAD, from which DFT's optimiser starts, 16 runs (174 to 175 atoms): 57 to 514 s each on 8 vCPUs (AMD EPYC 9755).", "r²SCAN relaxations of forms, paths and saddles in the DFT code, 17 runs (174 to 175 atoms): 21 to 196 s each on one H100.", "r²SCAN single point, with a search for lower electronic states, in the DFT code, 17 runs (127 to 175 atoms): 40 to 78 s each on one H100.", "PBEsol stresses of the perfect crystal, for its lattice, in the DFT code (1 atoms): 5 s on 16 vCPUs (AMD EPYC).", "PBEsol single point, with a search for lower electronic states, in the DFT code, 8 runs (127 to 175 atoms): 28 to 49 s each on one H100.", "RPBE stresses of the perfect crystal, for its lattice, in the DFT code (1 atoms): 4 s on 16 vCPUs (AMD EPYC).", "RPBE single point, with a search for lower electronic states, in the DFT code, 8 runs (127 to 175 atoms): 20 to 45 s each on one H100.", "r²SCAN single point, with a search for lower electronic states, in the DFT code (175 atoms): 56 s on one H200.", "PBEsol single point, with a search for lower electronic states, in the DFT code (175 atoms): 27 s on one H200.", "RPBE single point, with a search for lower electronic states, in the DFT code (175 atoms): 27 s on one H200.", "r²SCAN relaxations of forms, paths and saddles in the DFT code, 5 runs (127 to 128 atoms): 920 to 1,735 s each on 8 vCPUs (AMD EPYC 9755).", "r²SCAN single point, with a search for lower electronic states, in the DFT code (128 atoms): 387 s on 16 vCPUs (AMD EPYC).", "PBEsol single point, with a search for lower electronic states, in the DFT code (128 atoms): 217 s on 16 vCPUs (AMD EPYC).", "RPBE single point, with a search for lower electronic states, in the DFT code (128 atoms): 160 s on 16 vCPUs (AMD EPYC)."]}